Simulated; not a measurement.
{"formula": "ScNiPt4Ga2", "space_group": "P4/mmm", "property": "optical response and colour of a metal", "method": {"name": "r²SCAN", "program": "dft", "known_error": "In our tests on 21 metals, its reflectance near 633 nm missed the measured one by 4 percentage points in the median, but by 19 to 28 in copper, TiN and AuAl₂, and in an earlier test by 38 in VN."}, "notes": ["The spectrum is that of independent particles, without local fields or spin–orbit coupling. The free electrons' damping isn't calculated, but taken as 0.1 eV. The transitions between bands are smeared by 0.1 eV, and their lifetimes, which would smooth peaks and dips, are left out.", "A reflectance is a flat surface's at normal incidence, and the colour is that of its mirror reflection in daylight. They and ε are means over polarisations. The film is free-standing and has that mean ε, and the sunlight is AM1.5G. The sphere is far smaller than the wavelength, and a value for a range is a mean over photon energy. The dip is the lowest clear local minimum from 390 to 750 nm, and its place is only rough.", "These are the figures of the magnetic order that is given, and can change much with that order. The plasma energy and colour can be far off if the moments are false.", "The lowest plasmon is taken as the first energy at which ε₁ rises through zero with an ε₂ under 2, or under 5 if that zero is sharp. The strongest peak of energy loss can lie far higher. Over 8 eV ε₁ often grazes zero, so the plasmon can be many eV wide, and another zero could have counted. Its energy hasn't been tested against measurement."], "caution": "The crystal's structure or ground state is in some doubt; see the notes after the results.", "values": {"unscreened_plasma_energy_of_free_electrons_eV": 3.82, "least_unscreened_plasma_energy_over_polarisations_eV": 3.5, "polarisation_of_plasmon_and_onset": "along c", "lowest_plasmon_eV": 13.87, "interband_onset_eV": null, "reflectance_percent": {"450 nm": 49, "550 nm": 52, "633 nm": 55, "650 nm": 57}, "permittivity_at_633_nm": {"ε1": -0.7, "ε2": 23}, "dip_in_reflectance": {"wavelength_nm": 440, "reflectance_percent": 49}, "interband_ε2": {"0.5 eV": 31, "0.75 eV": 32, "1 eV": 40, "1.25 eV": 38, "1.5 eV": 34, "2 eV": 22, "3 eV": 18, "5 eV": 9.3}, "plasmonic_quality_−ε1/ε2_at_633_nm": 0.03, "colour_CIELAB": {"L*": 78, "a*": 0, "b*": 3, "C*": 3}, "sunlight_absorbed_by_an_opaque_piece_percent": 42, "daylight_through_a_10_nm_film_percent": 22, "width_of_hyperbolic_range_eV": 0.0, "absorption_of_a_small_sphere_in_water_um2_per_um3": {"400 to 700 nm": 13, "700 to 1350 nm": 3.8}, "mean_interband_ε2_from_800_to_2500_nm": 35}, "structure": {"cell": {"a": 4.019, "c": 7.279}, "sites": [["Sc", "1a", 0, 0, 0], ["Ni", "1d", 0.5, 0.5, 0.5], ["Pt", "4i", 0, 0.5, 0.2591], ["Ga", "1b", 0, 0, 0.5], ["Ga", "1c", 0.5, 0.5, 0]], "relaxed_in": "r²SCAN", "starting_structure": "a calculated one from the Open Quantum Materials Database"}, "ground_state": {"method": "r²SCAN", "program": "dft", "energy_above_hull_meV_per_atom": 82, "magnetic_order": "ferromagnetic", "kind_of_order_is_decided_in_this_method": false}, "notes_on_the_results": {"notes": ["The free electrons' plasma energy is 3.82 eV (3.5 across c and 4.4 along c). The plasmon is given for light polarised along c, where the crystal conducts best. That polarisation's ε₁ first rises through zero at 0.85 eV, but with an ε₂ of 39 that is too damped to count as a plasmon. The lowest zero that is sharp, or has little loss, is the plasmon at 13.87 eV.", "Up to 8 eV, the mean ε₂ of the transitions between bands has a local peak of 42 at 1.1 eV. For light polarised along c, the ε₂ of the transitions between bands is already over 1 at 0.3 eV, the lowest energy that is looked at, so no onset is given. A clear window, in which it stays under 1 just above the plasmon, is looked for only where the plasmon lies under 5 eV.", "At 633 nm, by axis, ε is 0.63 + 19i across c and −3.4 + 30i along c. Depending on the polarisation, it reflects 52% across c and 62% along c, a contrast of 10 points.", "The absorption of a small sphere of it in water has no strong, clear peak between 0.5 and 5 eV, but rises to 49 μm² per μm³ by 5 eV. The sphere's plasmon needs ε₁ near −3.5 and a small ε₂.", "From 1.93 eV to 3.29 eV, ε₁ is negative for one polarisation and positive for another, and that is the widest of several such stretches. But to count as hyperbolic it has to be larger in size than ε₂ in both, and no such range is 0.05 eV wide. Within that stretch it comes nearest at 2.37 eV, where ε is 3.5 + 18i across c and −4.6 + 23i along c.", "The remaining notes are on the crystal's structure and ground state.", "The magnetic order is undecided, since the lowest states are too close to rank with confidence. DFT often gives a metal weak moments that the real one lacks, so this one's may not be real.", "Spin–orbit coupling takes the ground state's largest spin moment from 0.17 to 0.09 μB."]}, "run_times": {"this_property": ["r²SCAN single point with independent-particle optics (8 atoms, 800 k-points, 400-point k-mesh for the optics, 132 bands, k·p interpolation between the k-points, spin-polarised): 4.5 min on 4 vCPUs (Intel Xeon)."]}}